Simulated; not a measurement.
{"film": "amorphous In–Ga–Zn oxide (In:Ga:Zn = 1:3:6)", "defect": "one H in an oxygen vacancy", "method": "Plane-wave PAW DFT in VASP 6.6.1, with the potentials In_d, Ga_d_GW, Zn, O and H, at 450 eV, in a periodic amorphous cell of about 72 metal atoms, made self-consistent at the one k-point (¼, ¼, ¼). Each run begins with a rough one in PBEsol, which in a charged cell gives a BRMIX warning, as it starts from neutral atoms. Every run is a single point at a structure that r²SCAN relaxed in our DFT code, in a cell that a learned potential had quenched. A defect's structure is a minimum from a search about one site. It needn't be the lowest there, nor its charge the stable one. The cell has one defect for about 100 O, and a uniform background cancels any charge. Its O are matched to the perfect film's by the least movement, which also names any vacant site, and a distance from the defect is from the nearest of that site and its H. r²SCAN and LAK are meta-GGAs, and HSE06 is a screened hybrid. A quadrupole coupling, as NMR sees it, is C_Q = eQV_zz/h, where V_zz is the largest principal value in size of the electric field gradient at the nucleus, with the atoms at rest and no spin. η is that tensor's asymmetry, from 0 to 1, and near 1 the sign of C_Q means little. Q is 2.85783 for ²H, −25.58 for ¹⁷O, 772 for ¹¹⁵In, 107 for ⁷¹Ga and 122 for ⁶⁷Zn, in mb (Pyykkö, Mol. Phys. 116, 1328, 2018), the last good to 8%. The cores are frozen, so their polarisation is left out. The atoms described are any H, any hydroxyl's O, the nearest metal to any H on metal and, where electrons are trapped, the nearby metal or pair of metals whose spheres gain most s electrons in r²SCAN. Beside an H, those must also match the metals that hold the electrons in our DFT code. If that leaves no O or no metal, the most changed one is added, which is that within 4 Å whose 1s level the defect moves most, up or down. In, Ga and Zn count as bonded to O within 2.65, 2.35 and 2.5 Å, and to H within 2.45, 2.2 and 2.25, and H to O within 1.3.", "film's_making": "The film is modelled by 8 cubic, periodic and stoichiometric cells of 154 atoms, with no surface and no hydrogen of their own. A learned potential cooled each from a melt, at 10 K/ps from 1,900 to 700 K, at no pressure. r²SCAN relaxed the cells to zero pressure, though a cube keeps a shear stress of about 1 GPa, and aged them: it put a vacancy (neutral, and +2) or a proton at each O, or a hydride beside each metal atom, relaxed, undid that and relaxed again, and kept any form that was over 0.04 eV lower with no O–O or metal–metal bond. A wider search can still find lower ones. A sputtered or ALD film isn't made so, and its structure may differ.", "known_errors": "Against PySCF's r²SCAN with all electrons in 11 small molecules, the gradients at In, Ga and Zn were on average 10 to 12% too small with the usual potentials, and 2 to 4% with semicore ones, which free the next s and p shells. With either they were about 4% too small at O, and 3% too large at H. In four cells of amorphous InGaZnO₄, semicore potentials raised In's by 10%, Ga's by 9% and Zn's by 4%. No value here is corrected for that. In five defects' cells with the usual potentials, a cutoff of 600 eV or four k-points moved an element's in r²SCAN by under 1% on average. No larger cell was tried, and no second code has repeated a film.", "lab_check": "Against seven measured couplings of Zn, Ga and O in crystalline oxides and hydroxides, r²SCAN's median miss was 20%, which misses our bar of 15%, LAK's 20% and HSE06's 18%. r²SCAN's were 20 to 26% too small at three Ga, 43% at the one Zn, and up to 17% too large at three O. With semicore potentials, which we tried afterwards, its median miss was 18%. We found none at In or H, or in a film.", "series": "Quadrupole couplings: single H atoms in oxygen vacancies in amorphous In–Ga–Zn oxide (In:Ga:Zn = 1:3:6)", "cell": {"name": "cell 3, site 120", "atoms_with_no_defect": "In7 Ga21 Zn42 O84", "side_Å": 12.53, "film's_density_g/cm³": 5.44}, "charge": "−1", "hydrogen_is": "H on metal", "metals_about_the_vacant_site_in_the_perfect_film": "GaZn3", "atoms_within_4_Å_of_the_defect_or_described_below,_by_their_numbers_in_this_cell,_xyz_in_Å": "the vacant site: -0.33 0.18 -0.14; H 153: 0.00 0.00 0.00; Ga 8: 1.20 0.98 -0.19; Zn 52: -1.49 1.83 -0.06; O 111: -2.60 0.49 -0.74; Zn 32: -0.35 -1.76 1.76; O 118: 0.32 2.69 -0.17; O 99: 0.72 -2.61 0.42; O 88: 0.25 -0.23 2.80; O 124: 2.43 0.72 1.26; O 115: 1.96 0.90 -1.88; Zn 69: 0.22 -2.68 -1.43; Zn 60: -2.34 -0.62 -2.39; O 70: -0.72 0.22 -3.24; O 129: -2.26 -1.68 1.49; O 145: -1.82 -2.28 -1.47; O 91: -1.31 2.41 2.11; Ga 14: 2.10 -0.27 2.84; Ga 24: -0.81 1.19 3.34; Zn 35: 2.63 -2.59 0.46; In 5: 1.28 -0.26 -3.53; Ga 12: -2.62 -2.85 0.11; O 94: 1.47 -2.22 -2.84; Ga 21: -4.29 0.55 0.05", "about_this_form": ["In r²SCAN this form's highest filled level lies over the conduction edge or within 0.3 eV of it, so in a larger cell the band may take its electrons.", "Its H is bonded as at charge +1, and metals nearby trap the two further electrons. Except in Ga-rich films with no In, such forms nearly always lie over their site's form at +1 in HSE06, even with the Fermi level at the conduction edge."], "nuclei": [{"nucleus": "²H of atom 153", "is": "an H on metal", "neighbours_(and_how_many_O_each_metal_has)": "Ga at 1.56 Å (3 O); nearest O at 2.71 and 2.74 Å", "C_Q_MHz": {"r²SCAN": 0.072, "LAK": 0.075, "HSE06": 0.073}, "η": {"r²SCAN": 0.07, "LAK": 0.07, "HSE06": 0.07}}, {"nucleus": "¹⁷O of atom 70", "is": "the most changed O within 4 Å", "neighbours_(and_how_many_O_each_metal_has)": "Zn at 2.01 Å (3 O), In at 2.07 Å (5 O), In at 2.08 Å (5 O)", "from_the_defect_Å": 3.13, "in_the_perfect_film": "Zn at 1.90 Å (4 O), In at 2.07 Å (5 O), In at 2.11 Å (5 O)", "moved_from_there_Å": 0.12, "in_the_perfect_film_in_r²SCAN": {"C_Q_MHz": 5.98, "η": 0.52}, "C_Q_MHz": {"r²SCAN": 5.38, "LAK": 4.86, "HSE06": 5.68}, "η": {"r²SCAN": 0.56, "LAK": 0.57, "HSE06": 0.58}}, {"nucleus": "⁷¹Ga of atom 8", "is": "the nearest metal to an H on metal", "neighbours": "O at 1.85, 1.92 and 1.92 Å; H at 1.56 Å; nearest metal Zn at 2.82 Å", "from_the_defect_Å": 1.56, "in_the_perfect_film": "O at 1.84, 1.85, 1.87 and 1.91 Å; nearest metal Zn at 2.86 Å", "moved_from_there_Å": 0.15, "in_the_perfect_film_in_r²SCAN": {"C_Q_MHz": -4.9, "η": 0.25}, "C_Q_MHz": {"r²SCAN": -19.6, "LAK": -19.5, "HSE06": -20.2}, "η": {"r²SCAN": 0.19, "LAK": 0.2, "HSE06": 0.2}}, {"nucleus": "⁶⁷Zn of atom 60", "is": "a metal with a share of the trapped electrons", "neighbours": "O at 1.97, 2.00 and 2.01 Å; nearest metal Zn at 2.60 Å", "from_the_defect_Å": 3.12, "in_the_perfect_film": "O at 1.90, 1.90, 1.92 and 2.07 Å; nearest metal Zn at 2.83 Å", "moved_from_there_Å": 1.11, "s_electrons_gained_in_r²SCAN": 0.07, "in_the_perfect_film_in_r²SCAN": {"C_Q_MHz": 22.0, "η": 0.57}, "C_Q_MHz": {"r²SCAN": -8.0, "LAK": -8.7, "HSE06": -9.5}, "η": {"r²SCAN": 0.46, "LAK": 0.47, "HSE06": 0.44}}], "other_atoms_within_4_Å": {"columns": "the atom (and its neighbours), its distance from the defect in Å, C_Q in MHz in the perfect film in r²SCAN, the same here in r²SCAN, LAK and HSE06, and η here in r²SCAN", "rows": ["Zn 52 (4 O, was 5 O) 2.01 34.3 -31.1 -31.5 -32.9 0.93", "O 111 (GaZn2, was GaZn3) 2.36 3.14 5.03 4.76 5.16 0.55", "Zn 32 (4 O) 2.52 -13.1 22.2 22.8 23.0 0.47", "O 118 (InGaZn2) 2.59 -3.48 -2.80 -2.61 -2.99 0.91", "O 99 (Zn3) 2.74 2.93 3.56 3.34 3.64 0.64", "O 88 (Ga2Zn) 2.82 5.33 5.77 5.41 5.92 0.47", "O 124 (Ga3) 2.83 5.56 5.30 4.88 5.57 0.71", "O 115 (InGaZn) 2.86 5.68 5.44 5.05 5.69 0.53", "Zn 69 (4 O) 3.05 33.1 24.6 25.0 25.0 0.67", "O 129 (Ga2Zn) 3.13 5.61 5.90 5.56 6.07 0.71", "O 145 (GaZn3) 3.18 3.28 -2.52 -2.47 -2.65 0.25", "O 91 (InGaZn2) 3.30 -3.33 -3.08 -2.83 -3.28 0.42", "Ga 14 (4 O) 3.54 12.1 10.3 10.3 10.5 0.54", "Ga 24 (4 O) 3.64 -15.7 -13.4 -13.4 -13.9 0.73", "Zn 35 (4 O) 3.72 33.2 32.3 32.9 -33.1 0.95", "In 5 (5 O) 3.77 -164 -179 -176 -192 0.50", "Ga 12 (4 O) 3.80 15.9 14.9 14.9 15.5 0.47", "O 94 (InZn2) 3.89 4.57 4.63 4.26 4.85 0.61", "Ga 21 (4 O) 3.97 23.1 20.6 20.6 21.4 0.43"]}, "run_times": ["r²SCAN ground state, with core levels and field gradients, in VASP, 2 runs (154 atoms): 355 to 499 s each on 16 vCPUs (AMD EPYC).", "LAK ground state, with core levels and field gradients, in VASP (154 atoms): 713 s on 16 vCPUs (AMD EPYC).", "HSE06 ground state, with core levels and field gradients, in VASP (154 atoms): 3,409 s on 16 vCPUs (AMD EPYC)."]}